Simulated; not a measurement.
{"formula": "Ca2Mo3O8", "space_group": "P-1", "property": "band gap", "method": {"name": "HSE06, without phonons or spin–orbit coupling", "program": "dft", "known_error": "In our one test on a magnet of a 4d or 5d metal HSE06's gap was about 2 eV wider than the measured one, and in 44 magnetic insulators of 3d metals it missed by 0.7 eV on average."}, "notes": ["The least direct gap is taken within one spin.", "An atomic sphere holds only a third to three quarters of a 4d or 5d ion's spin.", "Coordinates of k are in the reciprocal axes of the conventional cell.", "The remaining notes are on the crystal's structure and ground state.", "The gap in r²SCAN+U may be too narrow, but a U on Mo or W can also open a gap in a crystal that is really a metal.", "r²SCAN+U can choose the wrong magnetic order, or give one to a crystal that really has none.", "With a U, an order of the d orbitals can distort a crystal far more than it really does."], "caution": "Some of these results are doubtful; see the notes after them.", "values": {"band_gap_eV": 1.67, "gap_type": "between opposite spins", "valence_top_at": "zone-boundary point k = (0.5, 0, 0)", "conduction_bottom_at": "zone-boundary point k = (0, 0, 0.5)", "least_direct_gap_eV": 1.74, "least_direct_gap_at": "zone-boundary point k = (0.5, 0, 0)", "sizes_of_the_largest_moments_within_atomic_spheres_μB": {"Mo": 1.04}}, "structure": {"cell": {"a": 5.213, "b": 6.393, "c": 6.441, "alpha": 119.61, "beta": 107.75, "gamma": 90.31}, "sites": [["Ca", "2i", 0.1584, 0.7231, 0.4442], ["Mo", "1a", 0, 0, 0], ["Mo", "2i", 0.4926, 0.2627, 0.0075], ["O", "2i", 0.0988, 0.1048, 0.7779], ["O", "2i", 0.0991, 0.6765, 0.7897], ["O", "2i", 0.424, 0.0933, 0.2051], ["O", "2i", 0.438, 0.5913, 0.202]], "relaxed_in": "r²SCAN+U (U = 2.7 eV on Mo)", "starting_structure": "a calculated one from the Alexandria database"}, "ground_state": {"method": "r²SCAN+U", "program": "dft", "energy_above_hull_meV_per_atom": 46, "band_gap_eV": 1.54, "magnetic_order": "ferrimagnetic"}, "notes_on_the_results": {"notes": ["The valence top is in the majority spin, and the conduction bottom in the other.", "HSE06 can hold up moments and open a false gap in a compound of a 4d or 5d metal that is really a metal, as many ruthenates and molybdates are.", "The remaining notes are on the crystal's structure and ground state.", "The crystal's relaxation began in space group C2/m with 13 atoms in the primitive cell, and didn't keep that symmetry.", "Learned potentials relaxed some other structures of this formula and put them higher, and DFT didn't calculate them, so one may still be lower.", "Against the structure on which the magnetic orders were first compared, the lowest one's relaxation strains the crystal by up to 1.7%.", "A U works against bonds between atoms of Mo or W, and favours moments in their place. In this crystal, atoms of Mo or W have moments, and their polyhedra share edges or faces. Not all such neighbours really bond. But if these do, their moments, their couplings and the gap may be false, and a form with shorter bonds may be more stable. An oxide may also seem much more stable than it is: of 36 with such moments, the U lowered the energy above the hull in 28, and by over 100 meV per atom in 11."]}, "run_times": {"this_property": ["HSE06 single point with band energies, 2 runs (13 atoms, 48 k-points, bands at 6 k-points, spin-polarised): 41 to 46 s each on 16 vCPUs (AMD EPYC).", "PBEsol+U single point, 2 runs (13 atoms, 3×3×3 k-mesh, spin-polarised): 8 to 10 s each on 4 vCPUs (AMD EPYC).", "PBEsol+U search for the lowest filling of the orbitals (13 atoms, 3×3×3 k-mesh, spin-polarised, light settings): 68 s on 4 vCPUs (AMD EPYC).", "Together these used 29 vCPU-minutes."]}}